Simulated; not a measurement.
{"formula": "CaBPO5", "space_group": "P3_121", "property": "electric field gradients and quadrupole couplings", "method": {"name": "r²SCAN", "program": "dft", "known_error": "In our tests on 74 crystals, 83 quadrupole couplings of various elements lay typically 10% from the measured ones, and within 25% four times in five, though small ones can be far off."}, "notes": ["The gradients are for atoms at rest. Vzz is the tensor's principal value of largest size. A coupling is the size of eQVzz/h, for the isotope's tabulated quadrupole moment Q (Stone, IAEA, INDC(NDS)-0833, 2021). A site's number counts its element's sites in the structure's order.", "The remaining notes are on the crystal's structure and ground state.", "The gap in r²SCAN is typically 20 to 30% too narrow, by our tests."], "caution": "Some of these results are doubtful; see the notes after them.", "structure": {"cell": {"a": 6.623, "c": 6.723}, "sites": [["Ca", "3a", 0.3982, 0, "1/3"], ["B", "3a", 0.8977, 0, "1/3"], ["P", "3b", 0.4186, 0, "5/6"], ["O", "3b", 0.9521, 0, "5/6"], ["O", "6c", 0.1369, 0.6033, 0.3193], ["O", "6c", 0.158, 0.3503, 0.0402]], "relaxed_in": "r²SCAN", "starting_structure": "a calculated one from the Materials Project"}, "values": {"sites": {"Ca": {"Vzz_1e21_V_per_m2": -4.92, "asymmetry": 0.43, "isotope": "43Ca", "quadrupole_coupling_size_MHz": 4.85, "highest_NQR_line_MHz": 1.02}, "B": {"Vzz_1e21_V_per_m2": -0.91, "asymmetry": 1.0, "isotope": "11B", "quadrupole_coupling_size_MHz": 0.891, "highest_NQR_line_MHz": 0.514}, "P": {"Vzz_1e21_V_per_m2": 5.13, "asymmetry": 0.91}, "O1": {"Vzz_1e21_V_per_m2": 9.51, "asymmetry": 0.61, "isotope": "17O", "quadrupole_coupling_size_MHz": 5.89, "highest_NQR_line_MHz": 1.66}, "O2": {"Vzz_1e21_V_per_m2": 8.32, "asymmetry": 0.14, "isotope": "17O", "quadrupole_coupling_size_MHz": 5.15, "highest_NQR_line_MHz": 1.54}, "O3": {"Vzz_1e21_V_per_m2": 10.4, "asymmetry": 0.65, "isotope": "17O", "quadrupole_coupling_size_MHz": 6.42, "highest_NQR_line_MHz": 1.8}}}, "ground_state": {"method": "r²SCAN", "program": "dft", "energy_above_hull_meV_per_atom": 0, "magnetic_order": "none"}, "notes_on_the_results": {"notes": ["By Löwdin's projections, B's p orbital along the axis of Vzz holds 0.61 electrons, and the two across it 0.58 each on average. These counts move charge from anions to cations, so they compare only between sites with like neighbours, and to about 0.03 electron. So small an imbalance says little about the gradient.", "Where the asymmetry is near 1, Vzz's sign and axis say little."]}, "run_times": {"this_property": ["r²SCAN single point with electric field gradients (24 atoms, 180 k-points): 12 s on 4 vCPUs (AMD EPYC).", "r²SCAN single point (24 atoms, 180 k-points): 19 s on 4 vCPUs (AMD EPYC).", "Together these used 2.1 vCPU-minutes."]}}